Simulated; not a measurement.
{"material": "Ta on InAlP₂(001)", "family": "semiconductors under one contact", "design": {"semiconductor": "InAlP2", "face": "(001)", "contact": "Ta"}, "name": "Ta on InAlP₂(001)", "semiconductor": "InAlP2", "semiconductor_face": "(001)", "contact": "Ta", "contact_structure": "bcc", "contact_space_group": "Im-3m", "spin": "none, so any magnetic order is left out", "terminating_element": null, "segregated_element": null, "method": "Periodic cells of alternating semiconductor and contact, each with two interfaces and its own orientation of the contact, which takes the strain. The learned potential PET-MAD chose each cell's endings and arrangement. Our DFT code then relaxed all but the semiconductor's middle in r²SCAN (PAW, 480 eV). A barrier joins r²SCAN's Fermi level to the bulk's HSE06 band edges through the electrostatic potential in that middle, with spin–orbit coupling in the valence edge. It and the interface energy are means of the cell's two interfaces. The interface energy is against the bulk semiconductor and the strained contact, whose strain energy is the learned potential's, at the chemical potentials given, which are in the middle of any range that is left free, and against the pure element for any added atoms. That with no reservoir has each cell at the potentials that favour it least, of those that the two crystals allow with the difference between the two mixed elements held as given. A relaxation has settled once its forces are under 0.12 eV/Å and the next step promises under 0.03 eV, or once they are under 0.35 eV/Å and two steps have gained under 0.03 eV.", "check_against_measurements": {"summary": "The calculated electron barriers were compared with 84 published values, for cleanly laid metals and a few silicides on 16 semiconductors, and their difference between two semiconductors under one contact was 0.42 eV off (root mean square), or 0.38 eV without two partly finished cases. Diamond, SiC, GaN and ZnO were then set aside, as their barriers had been 0.6 to 1.2 eV off in separate checks of changing the contact, and on the other eleven it was 0.30 eV off, against 0.58 eV for predicting none, with barriers that were 0.16 eV too low on average, and nearly 0.4 eV on ZnS, ZnTe and CdTe. The difference between two contacts on one III–V crystal was worse than predicting none, and so was that between two nitrides or other such compounds on Si or Ge. On Ge, counting a later comparison, six of the seven contacts that were calculated under 0.35 eV measure 0.49 to 0.60. The ordered alloys, InAs, GaSb, AlSb, AlP, BP, BAs, BeTe, CdSe, the polar faces of CdS, compound contacts on any of these but Si and Ge, hole barriers, interface energies and the effect of changing the face are unchecked.", "properties": {"electron barrier": {"bar": "missed, with an error in a change of 0.42 eV, against a bar of 0.40 and 1.50 for predicting no change, once two partly finished cases are counted", "least_change_taken_as_resolved": "0.45 eV"}}, "failed": {"a barrier's change between two contacts on one III–V crystal": "an error in a change of 0.22 eV, against a bar of 0.40 and 0.17 for predicting no change", "a barrier's change between two nitrides or other such compounds on Si or Ge": "an error in a change of 0.36 eV, against a bar of 0.40 and 0.26 for predicting no change"}}, "notes": ["every interface is clean and at 0 K; the search lets the outer 3 to 4 Å of each crystal mix, which for a reactive metal can take up most or all of the contact, as that may be only 11 Å thick", "the search is short and can miss the lowest arrangement, and the barriers have no image lowering or band bending", "the k-mesh is shifted to leave out the zone's centre, so states at a band's very edge aren't sampled; a negative barrier means that the Fermi level lies in the band, and its size is rough", "VASP supplied the band edges' small steps from the k-mesh to the true extrema, and the spin–orbit shift", "the two mixed elements' chemical potentials differ as the energies of formation of InP and AlP do, or as nearly as the contact allows", "InAlP₂ is an ordered crystal, which stands for the alloy with equal parts"], "caution": "Some of these results are doubtful; see the notes after them.", "electron_barrier_eV": 1.03, "hole_barrier_eV": 1.2, "hse06_band_gap_eV": 2.23, "interface_energy_J_per_m2": 0.16, "interface_energy_with_no_reservoir_J_per_m2": 0.43, "values_are": "means over the cells", "cells_without_a_result": 0, "barrier_standard_error_eV": 0.07, "barrier_standard_error_is": "from the difference between a cell's two interfaces", "chemical_potentials_against_the_elements_eV": {"In": -0.36, "Al": -1.1, "P": -0.36, "Ta": 0.0}, "cells": [{"contact_face": "(100)", "contact_strains_percent": [-4.0, -4.0], "area_angstrom2": 80.5, "formula": "Al20In20P47Ta64", "electron_barrier_eV": 1.1, "hole_barrier_eV": 1.13, "interface_energy_J_per_m2": 0.02, "rough_electron_barriers_at_the_semiconductors_upper_and_lower_faces_from_the_field_in_its_middle_eV": [0.87, 1.33], "k_mesh": [4, 4, 1], "largest_force_eV_per_angstrom": 0.074, "relaxation_settled": true, "thickest_mixed_layer_angstrom": 0.0, "contact_atoms": 64, "contact_atoms_over_3.6_angstrom_from_the_semiconductors": 36, "structure_from_the_learned_potential": {"lattice_angstrom": [[4.012, 8.024, 0.0], [-8.024, 4.012, 0.0], [6.004, 1.831, 37.919]], "species": ["Ta", "Ta", "Ta", "Ta", "Ta", "Ta", "Ta", "Ta", "Ta", "Ta", "Ta", "Ta", "Ta", "Ta", "Ta", "Ta", "P", "P", "P", "P", "P", "P", "In", "In", "In", "In", "In", "P", "P", "P", "P", "P", "Al", "Al", "Al", "Al", "Al", "P", "P", "P", "P", "P", "In", "In", "In", "In", "In", "P", "P", "P", "P", "P", "Al", "Al", "Al", "Al", "Al", "P", "P", "P", "P", "P", "In", "In", "In", "In", "In", "P", "P", "P", "P", "P", "Al", "Al", "Al", "Al", "Al", "P", "P", "P", "P", "P", "In", "In", "In", "In", "In", "P", "P", "P", "P", "P", "Al", "Al", "Al", "Al", "Al", "P", "P", "P", "P", "P", "P", "Ta", "Ta", "Ta", "Ta", "Ta", "Ta", "Ta", "Ta", "Ta", "Ta", "Ta", "Ta", "Ta", "Ta", "Ta", "Ta", "Ta", "Ta", "Ta", "Ta", "Ta", "Ta", "Ta", "Ta", "Ta", "Ta", "Ta", "Ta", "Ta", "Ta", "Ta", "Ta", "Ta", "Ta", "Ta", "Ta", "Ta", "Ta", "Ta", "Ta", "Ta", "Ta", "Ta", "Ta", "Ta", "Ta", "Ta", "Ta"], "cartesian_positions_angstrom": [[-2.081, 2.005, -14.627], [-1.092, 8.991, -14.626], [0.94, 3.046, -14.624], [2.92, 7.011, -14.62], [-3.061, 5.024, -14.617], [-6.091, 4.012, -14.618], [-0.081, 6.007, -14.58], [-4.082, 8.025, -14.58], [-0.065, 1.037, -13.011], [-4.096, 2.985, -13.018], [-5.094, 5.997, -12.86], [0.946, 8.083, -12.827], [-3.068, 10.062, -12.852], [-1.104, 3.921, -12.761], [-2.085, 7.008, -12.686], [1.948, 5.031, -12.702], [-0.07, 6.007, -11.892], [-4.082, 8.029, -11.821], [-1.051, 9.111, -11.804], [0.938, 2.933, -11.81], [-3.17, 4.887, -11.818], [3.009, 7.175, -11.813], [-1.964, 2.12, -10.255], [-2.063, 6.478, -9.788], [2.031, 5.559, -9.792], [-2.0, 10.606, -9.686], [-6.022, 5.448, -9.715], [-3.88, 2.039, -8.382], [-0.101, 1.99, -8.358], [-0.01, 6.025, -8.29], [-4.015, 9.994, -8.234], [-4.026, 6.058, -8.228], [0.041, 8.065, -7.035], [-0.031, 3.988, -7.025], [-3.958, 4.0, -6.999], [-0.046, 0.022, -6.998], [-4.009, 8.029, -6.918], [-6.013, 4.009, -5.734], [1.974, 4.011, -5.698], [1.996, 8.026, -5.682], [-1.99, 4.01, -5.679], [-1.963, 8.028, -5.703], [-2.006, 10.03, -4.14], [-6.018, 6.018, -4.14], [2.006, 6.018, -4.14], [-2.006, 2.006, -4.14], [-2.006, 6.018, -4.14], [0.0, 10.03, -2.588], [-4.012, 6.018, -2.588], [-4.012, 10.03, -2.588], [0.0, 2.006, -2.588], [0.0, 6.018, -2.588], [-4.012, 4.012, -1.294], [-4.012, 8.024, -1.294], [0.0, 0.0, -1.294], [0.0, 4.012, -1.294], [0.0, 8.024, -1.294], [-6.018, 4.012, 0.0], [2.006, 4.012, 0.0], [2.006, 8.024, 0.0], [-2.006, 4.012, 0.0], [-2.006, 8.024, 0.0], [-2.006, 10.03, 1.552], [-6.018, 6.018, 1.552], [2.006, 6.018, 1.552], [-2.006, 2.006, 1.552], [-2.006, 6.018, 1.552], [0.0, 10.03, 3.104], [-4.012, 6.018, 3.104], [-4.012, 10.03, 3.104], [0.0, 2.006, 3.104], [0.0, 6.018, 3.104], [-4.012, 4.012, 4.398], [-4.012, 8.024, 4.398], [0.0, 0.0, 4.398], [0.0, 4.012, 4.398], [0.0, 8.024, 4.398], [-6.012, 3.996, 5.676], [2.012, 4.059, 5.686], [2.004, 8.063, 5.718], [-2.015, 3.954, 5.72], [-2.007, 7.982, 5.701], [-5.97, 6.038, 7.163], [-1.977, 10.008, 7.211], [-2.088, 5.957, 7.246], [2.027, 6.067, 7.253], [-2.034, 1.99, 7.364], [0.106, 1.944, 8.776], [-0.038, 5.989, 8.764], [-3.975, 10.0, 8.803], [-4.072, 5.942, 8.85], [-4.083, 2.01, 8.921], [-7.231, 3.938, 10.0], [0.257, 3.983, 9.997], [-0.503, 7.944, 10.042], [-3.995, 7.979, 10.133], [-4.487, 4.012, 10.303], [1.953, 4.676, 11.627], [-2.136, 6.899, 11.762], [-1.221, 3.809, 11.857], [0.934, 7.899, 11.908], [-3.014, 9.837, 11.924], [-0.146, 0.886, 11.98], [-5.993, 3.904, 12.695], [2.932, 6.795, 12.843], [-3.204, 4.869, 12.839], [-0.108, 5.824, 12.892], [-4.11, 7.832, 12.912], [0.907, 2.846, 12.979], [-1.077, 8.856, 12.987], [-2.156, 1.863, 12.999], [-3.081, 9.881, 14.66], [-0.067, 0.798, 14.664], [-5.119, 5.834, 14.662], [-1.114, 3.848, 14.662], [-4.132, 2.873, 14.663], [-2.104, 6.834, 14.663], [0.916, 7.829, 14.679], [1.916, 4.836, 14.677], [-0.098, 5.834, 16.352], [0.9, 2.829, 16.365], [-4.097, 7.848, 16.368], [-3.109, 4.844, 16.377], [-2.098, 1.831, 16.35], [2.929, 6.838, 16.359], [-6.108, 3.839, 16.414], [-1.098, 8.849, 16.361], [-2.092, 6.843, 18.108], [-1.098, 3.833, 18.106], [1.913, 4.839, 18.106], [-5.108, 5.844, 18.129], [-4.098, 2.831, 18.128], [0.917, 7.846, 18.099], [-0.096, 0.826, 18.11], [-3.097, 9.853, 18.114], [-4.101, 7.848, 19.845], [-3.096, 4.841, 19.864], [-0.087, 5.842, 19.846], [0.908, 2.832, 19.858], [-6.108, 3.835, 19.863], [-1.086, 8.85, 19.857], [-2.094, 1.828, 19.858], [2.918, 6.843, 19.858], [1.914, 4.836, 21.599], [-5.112, 5.83, 21.6], [-2.089, 6.849, 21.6], [-1.099, 3.828, 21.604], [-0.091, 0.82, 21.596], [-3.092, 9.862, 21.59], [-4.098, 2.838, 21.599], [0.925, 7.859, 21.605]]}, "structure_relaxed_in_r2scan": {"lattice_angstrom": [[4.012, 8.024, 0.0], [-8.024, 4.012, 0.0], [5.991, 1.848, 37.967]], "species": ["Ta", "Ta", "Ta", "Ta", "Ta", "Ta", "Ta", "Ta", "Ta", "Ta", "Ta", "Ta", "Ta", "Ta", "Ta", "Ta", "P", "P", "P", "P", "P", "P", "In", "In", "In", "In", "In", "P", "P", "P", "P", "P", "Al", "Al", "Al", "Al", "Al", "P", "P", "P", "P", "P", "In", "In", "In", "In", "In", "P", "P", "P", "P", "P", "Al", "Al", "Al", "Al", "Al", "P", "P", "P", "P", "P", "In", "In", "In", "In", "In", "P", "P", "P", "P", "P", "Al", "Al", "Al", "Al", "Al", "P", "P", "P", "P", "P", "In", "In", "In", "In", "In", "P", "P", "P", "P", "P", "Al", "Al", "Al", "Al", "Al", "P", "P", "P", "P", "P", "P", "Ta", "Ta", "Ta", "Ta", "Ta", "Ta", "Ta", "Ta", "Ta", "Ta", "Ta", "Ta", "Ta", "Ta", "Ta", "Ta", "Ta", "Ta", "Ta", "Ta", "Ta", "Ta", "Ta", "Ta", "Ta", "Ta", "Ta", "Ta", "Ta", "Ta", "Ta", "Ta", "Ta", "Ta", "Ta", "Ta", "Ta", "Ta", "Ta", "Ta", "Ta", "Ta", "Ta", "Ta", "Ta", "Ta", "Ta", "Ta"], "cartesian_positions_angstrom": [[-2.067, 1.991, -14.676], [-1.078, 8.985, -14.662], [0.946, 3.006, -14.658], [2.929, 6.994, -14.65], [-3.051, 4.995, -14.645], [-6.081, 3.995, -14.7], [-0.076, 5.97, -14.634], [-4.073, 8.003, -14.648], [-0.043, 0.99, -13.022], [-4.094, 2.985, -13.034], [-5.07, 5.985, -12.944], [0.938, 8.044, -12.896], [-3.07, 10.044, -12.912], [-1.093, 3.885, -12.74], [-2.074, 6.995, -12.678], [1.952, 4.995, -12.676], [-0.065, 5.984, -11.886], [-4.064, 8.016, -11.822], [-1.04, 9.112, -11.795], [0.973, 2.871, -11.778], [-3.183, 4.886, -11.789], [3.006, 7.147, -11.794], [-1.945, 2.305, -10.166], [-2.078, 6.552, -9.762], [2.041, 5.484, -9.757], [-1.99, 10.63, -9.712], [-6.073, 5.434, -9.675], [-3.885, 2.036, -8.386], [-0.117, 2.001, -8.305], [-0.016, 6.021, -8.298], [-3.989, 9.986, -8.243], [-4.053, 6.061, -8.235], [0.044, 8.052, -7.039], [-0.033, 4.009, -7.0], [-3.969, 4.004, -7.006], [-0.053, -0.003, -6.992], [-4.009, 8.028, -6.916], [-6.019, 4.009, -5.722], [1.976, 4.016, -5.682], [1.992, 8.023, -5.672], [-2.005, 4.015, -5.67], [-1.962, 8.026, -5.696], [-2.006, 10.03, -4.14], [-6.018, 6.018, -4.14], [2.006, 6.018, -4.14], [-2.006, 2.006, -4.14], [-2.006, 6.018, -4.14], [0.0, 10.03, -2.588], [-4.012, 6.018, -2.588], [-4.012, 10.03, -2.588], [0.0, 2.006, -2.588], [0.0, 6.018, -2.588], [-4.012, 4.012, -1.294], [-4.012, 8.024, -1.294], [0.0, 0.0, -1.294], [0.0, 4.012, -1.294], [0.0, 8.024, -1.294], [-6.018, 4.012, 0.0], [2.006, 4.012, 0.0], [2.006, 8.024, 0.0], [-2.006, 4.012, 0.0], [-2.006, 8.024, 0.0], [-2.006, 10.03, 1.552], [-6.018, 6.018, 1.552], [2.006, 6.018, 1.552], [-2.006, 2.006, 1.552], [-2.006, 6.018, 1.552], [0.0, 10.03, 3.104], [-4.012, 6.018, 3.104], [-4.012, 10.03, 3.104], [0.0, 2.006, 3.104], [0.0, 6.018, 3.104], [-4.012, 4.012, 4.398], [-4.012, 8.024, 4.398], [0.0, 0.0, 4.398], [0.0, 4.012, 4.398], [0.0, 8.024, 4.398], [-6.015, 4.002, 5.683], [2.012, 4.072, 5.673], [2.005, 8.071, 5.715], [-2.015, 3.954, 5.711], [-2.009, 7.995, 5.699], [-5.977, 6.059, 7.152], [-1.982, 10.012, 7.227], [-2.08, 5.961, 7.224], [2.028, 6.073, 7.241], [-2.03, 1.995, 7.362], [0.112, 1.986, 8.778], [-0.038, 6.001, 8.742], [-3.992, 10.033, 8.82], [-4.065, 5.993, 8.821], [-4.081, 2.013, 8.923], [-7.243, 3.983, 9.978], [0.229, 4.018, 10.01], [-0.47, 7.937, 10.04], [-3.957, 8.013, 10.121], [-4.482, 4.06, 10.252], [1.921, 4.704, 11.673], [-2.129, 6.885, 11.727], [-1.228, 3.809, 11.843], [0.921, 7.887, 11.927], [-3.003, 9.838, 11.923], [-0.107, 0.876, 11.99], [-5.934, 3.901, 12.659], [2.93, 6.782, 12.891], [-3.23, 4.853, 12.847], [-0.132, 5.824, 12.925], [-4.122, 7.796, 12.851], [0.943, 2.822, 13.01], [-1.085, 8.862, 13.024], [-2.145, 1.855, 13.019], [-3.074, 9.877, 14.687], [-0.044, 0.784, 14.695], [-5.106, 5.823, 14.687], [-1.12, 3.835, 14.693], [-4.126, 2.861, 14.696], [-2.116, 6.837, 14.702], [0.916, 7.831, 14.71], [1.923, 4.826, 14.696], [-0.098, 5.831, 16.379], [0.901, 2.823, 16.358], [-4.095, 7.847, 16.387], [-3.101, 4.841, 16.382], [-2.085, 1.826, 16.372], [2.927, 6.835, 16.357], [-6.097, 3.837, 16.427], [-1.094, 8.845, 16.356], [-2.104, 6.844, 18.115], [-1.106, 3.822, 18.123], [1.912, 4.829, 18.089], [-5.102, 5.831, 18.13], [-4.086, 2.835, 18.135], [0.915, 7.847, 18.094], [-0.084, 0.825, 18.118], [-3.085, 9.854, 18.108], [-4.106, 7.855, 19.878], [-3.095, 4.841, 19.911], [-0.084, 5.842, 19.868], [0.912, 2.834, 19.89], [-6.111, 3.828, 19.915], [-1.091, 8.837, 19.893], [-2.088, 1.816, 19.899], [2.912, 6.827, 19.888], [1.914, 4.832, 21.622], [-5.115, 5.825, 21.645], [-2.098, 6.839, 21.616], [-1.103, 3.822, 21.627], [-0.09, 0.819, 21.612], [-3.094, 9.848, 21.62], [-4.1, 2.827, 21.617], [0.924, 7.848, 21.629]]}}, {"contact_face": "(211)", "contact_strains_percent": [1.2, -0.9], "area_angstrom2": 80.5, "formula": "Al20In21P45Ta61", "electron_barrier_eV": 1.07, "hole_barrier_eV": 1.16, "interface_energy_J_per_m2": 0.23, "rough_electron_barriers_at_the_semiconductors_upper_and_lower_faces_from_the_field_in_its_middle_eV": [0.92, 1.22], "k_mesh": [6, 2, 1], "largest_force_eV_per_angstrom": 0.107, "relaxation_settled": true, "thickest_mixed_layer_angstrom": 2.2, "contact_atoms": 61, "contact_atoms_over_3.6_angstrom_from_the_semiconductors": 32, "structure_from_the_learned_potential": {"lattice_angstrom": [[4.012, 4.012, 0.0], [-12.035, 8.024, 0.0], [1.938, -2.248, 37.239]], "species": ["Ta", "Ta", "Ta", "Ta", "Ta", "Ta", "Ta", "Ta", "Ta", "Ta", "Ta", "Ta", "P", "Ta", "Ta", "Ta", "Ta", "Ta", "P", "P", "P", "P", "In", "Ta", "In", "In", "In", "In", "In", "P", "P", "P", "P", "P", "Al", "Al", "Al", "Al", "Al", "P", "P", "P", "P", "P", "In", "In", "In", "In", "In", "P", "P", "P", "P", "P", "Al", "Al", "Al", "Al", "Al", "P", "P", "P", "P", "P", "In", "In", "In", "In", "In", "P", "P", "P", "P", "P", "Al", "Al", "Al", "Al", "Al", "P", "P", "P", "P", "P", "In", "In", "In", "In", "In", "P", "P", "P", "P", "Al", "Al", "P", "Al", "Al", "Al", "Ta", "Ta", "P", "P", "P", "P", "Ta", "Ta", "Ta", "Ta", "Ta", "P", "Ta", "Ta", "Ta", "Ta", "Ta", "Ta", "Ta", "Ta", "Ta", "Ta", "Ta", "Ta", "Ta", "Ta", "Ta", "Ta", "Ta", "Ta", "Ta", "Ta", "Ta", "Ta", "Ta", "Ta", "Ta", "Ta", "Ta", "Ta", "Ta", "Ta", "Ta", "Ta", "Ta", "Ta", "Ta", "Ta"], "cartesian_positions_angstrom": [[-7.76, 11.549, -15.543], [-9.82, 9.489, -15.388], [-1.158, 4.785, -15.259], [-6.529, 6.087, -15.232], [-4.579, 8.168, -15.227], [-3.124, 2.75, -15.241], [1.269, 3.767, -14.109], [-7.585, 8.454, -14.072], [-2.133, 7.066, -13.992], [-4.216, 5.133, -13.931], [-0.781, 1.78, -13.986], [-9.654, 6.476, -13.832], [-8.453, 10.791, -13.355], [-7.098, 5.289, -12.544], [0.33, 5.889, -12.562], [-5.446, 7.598, -12.492], [-10.289, 9.037, -12.548], [-1.962, 4.163, -12.427], [-3.317, 6.566, -11.913], [0.239, 3.13, -11.967], [-4.823, 3.918, -11.843], [-8.194, 7.467, -11.841], [2.825, 4.406, -11.313], [-7.775, 9.782, -11.197], [-5.12, 9.322, -10.227], [-5.835, 6.044, -9.934], [-1.961, 5.622, -9.795], [-2.237, 2.608, -9.803], [1.756, 1.863, -9.775], [-7.901, 10.016, -8.592], [-3.956, 6.008, -8.226], [-7.841, 6.012, -8.221], [-0.171, 2.067, -8.248], [-0.065, 6.072, -8.164], [-8.012, 8.097, -7.094], [-8.031, 11.991, -7.112], [-3.986, 8.031, -6.954], [0.027, 4.036, -6.931], [-4.051, 4.05, -6.906], [-10.031, 8.032, -5.771], [-2.023, 8.024, -5.631], [-6.037, 8.036, -5.717], [2.057, 3.99, -5.704], [-2.004, 4.013, -5.669], [-6.018, 10.03, -4.14], [-2.006, 6.018, -4.14], [-6.018, 6.018, -4.14], [2.006, 2.006, -4.14], [-2.006, 2.006, -4.14], [-8.024, 6.018, -2.588], [0.0, 6.018, -2.588], [-4.012, 6.018, -2.588], [-8.024, 10.03, -2.588], [0.0, 2.006, -2.588], [-8.024, 8.024, -1.294], [-4.012, 4.012, -1.294], [-4.012, 8.024, -1.294], [0.0, 0.0, -1.294], [0.0, 4.012, -1.294], [-10.03, 8.024, 0.0], [-2.006, 8.024, 0.0], [-6.018, 8.024, 0.0], [2.006, 4.012, 0.0], [-2.006, 4.012, 0.0], [-6.018, 10.03, 1.552], [-2.006, 6.018, 1.552], [-6.018, 6.018, 1.552], [2.006, 2.006, 1.552], [-2.006, 2.006, 1.552], [-8.024, 6.018, 3.104], [0.0, 6.018, 3.104], [-4.012, 6.018, 3.104], [-8.024, 10.03, 3.104], [0.0, 2.006, 3.104], [-8.024, 8.024, 4.398], [-4.012, 4.012, 4.398], [-4.012, 8.024, 4.398], [0.0, 0.0, 4.398], [0.0, 4.012, 4.398], [-10.026, 8.07, 5.664], [-1.976, 7.933, 5.788], [-5.996, 7.978, 5.677], [2.002, 4.056, 5.671], [-2.049, 3.993, 5.695], [-5.983, 10.031, 7.13], [-9.908, 10.091, 7.196], [-5.911, 5.987, 7.273], [-2.108, 1.999, 7.305], [-1.792, 5.876, 7.404], [0.077, 2.25, 8.66], [-8.028, 6.241, 8.66], [-7.926, 10.177, 8.754], [-3.92, 6.187, 9.025], [-0.335, 4.624, 9.377], [-11.357, 8.174, 9.882], [-2.75, 2.314, 9.996], [-8.487, 8.212, 10.06], [-4.088, 8.392, 10.13], [-5.294, 4.896, 10.514], [-2.587, 4.549, 11.078], [-0.541, 2.371, 11.172], [-1.887, 6.859, 11.63], [1.829, 3.188, 11.661], [-6.641, 8.007, 11.674], [-9.155, 6.345, 11.773], [0.299, 5.33, 12.143], [-7.982, 10.31, 12.308], [-10.246, 8.514, 12.298], [-4.666, 6.803, 12.456], [-6.968, 5.026, 12.514], [-1.535, 3.56, 13.144], [-4.38, 3.865, 13.622], [2.801, 4.704, 13.652], [-7.848, 7.357, 13.824], [-2.426, 5.898, 13.876], [0.802, 2.656, 13.886], [-5.809, 9.294, 13.873], [-8.82, 9.65, 15.041], [-10.903, 7.696, 15.062], [-5.465, 6.204, 15.096], [-0.19, 4.909, 15.15], [-3.506, 8.256, 15.149], [-2.241, 2.852, 15.352], [-6.53, 8.595, 16.476], [2.143, 3.921, 16.449], [-1.175, 7.219, 16.472], [-8.548, 6.611, 16.47], [0.137, 1.903, 16.54], [-3.201, 5.219, 16.554], [-7.54, 10.978, 17.79], [-2.902, 2.201, 17.958], [-6.186, 5.562, 17.825], [-9.54, 8.966, 17.8], [-0.883, 4.217, 17.922], [-4.176, 7.568, 17.833], [-0.536, 1.222, 19.243], [-3.905, 4.551, 19.263], [-7.195, 7.936, 19.132], [1.469, 3.226, 19.226], [-1.895, 6.555, 19.267], [-5.177, 9.951, 19.095], [-1.554, 3.57, 20.63], [-4.877, 6.904, 20.516], [-8.205, 10.289, 20.483], [0.47, 5.554, 20.608], [-6.894, 4.892, 20.595], [-10.211, 8.278, 20.535]]}, "structure_relaxed_in_r2scan": {"lattice_angstrom": [[4.012, 4.012, 0.0], [-12.035, 8.024, 0.0], [2.002, -2.192, 37.275]], "species": ["Ta", "Ta", "Ta", "Ta", "Ta", "Ta", "Ta", "Ta", "Ta", "Ta", "Ta", "Ta", "P", "Ta", "Ta", "Ta", "Ta", "Ta", "P", "P", "P", "P", "In", "Ta", "In", "In", "In", "In", "In", "P", "P", "P", "P", "P", "Al", "Al", "Al", "Al", "Al", "P", "P", "P", "P", "P", "In", "In", "In", "In", "In", "P", "P", "P", "P", "P", "Al", "Al", "Al", "Al", "Al", "P", "P", "P", "P", "P", "In", "In", "In", "In", "In", "P", "P", "P", "P", "P", "Al", "Al", "Al", "Al", "Al", "P", "P", "P", "P", "P", "In", "In", "In", "In", "In", "P", "P", "P", "P", "Al", "Al", "P", "Al", "Al", "Al", "Ta", "Ta", "P", "P", "P", "P", "Ta", "Ta", "Ta", "Ta", "Ta", "P", "Ta", "Ta", "Ta", "Ta", "Ta", "Ta", "Ta", "Ta", "Ta", "Ta", "Ta", "Ta", "Ta", "Ta", "Ta", "Ta", "Ta", "Ta", "Ta", "Ta", "Ta", "Ta", "Ta", "Ta", "Ta", "Ta", "Ta", "Ta", "Ta", "Ta", "Ta", "Ta", "Ta", "Ta", "Ta", "Ta"], "cartesian_positions_angstrom": [[-7.756, 11.552, -15.528], [-9.827, 9.501, -15.394], [-1.152, 4.789, -15.285], [-6.556, 6.09, -15.251], [-4.578, 8.144, -15.239], [-3.139, 2.776, -15.258], [1.268, 3.8, -14.094], [-7.596, 8.453, -14.065], [-2.164, 7.059, -13.989], [-4.222, 5.122, -13.92], [-0.78, 1.798, -14.007], [-9.67, 6.468, -13.845], [-8.459, 10.775, -13.346], [-7.169, 5.327, -12.531], [0.295, 5.93, -12.523], [-5.444, 7.569, -12.49], [-10.312, 9.044, -12.563], [-1.917, 4.09, -12.453], [-3.348, 6.554, -11.872], [0.262, 3.108, -11.948], [-4.965, 3.886, -11.82], [-8.213, 7.482, -11.828], [2.836, 4.471, -11.329], [-7.848, 9.796, -11.196], [-5.218, 9.385, -10.219], [-5.836, 6.1, -9.906], [-1.951, 5.597, -9.782], [-2.179, 2.635, -9.78], [1.724, 1.899, -9.789], [-7.909, 9.997, -8.569], [-3.947, 5.996, -8.214], [-7.852, 5.986, -8.243], [-0.159, 2.062, -8.213], [-0.028, 6.066, -8.182], [-8.006, 8.064, -7.087], [-8.019, 11.975, -7.096], [-3.98, 8.015, -6.953], [0.044, 4.047, -6.921], [-4.044, 4.038, -6.907], [-10.021, 8.028, -5.76], [-2.017, 8.024, -5.631], [-6.029, 8.034, -5.712], [2.067, 3.993, -5.693], [-1.995, 4.015, -5.668], [-6.018, 10.03, -4.14], [-2.006, 6.018, -4.14], [-6.018, 6.018, -4.14], [2.006, 2.006, -4.14], [-2.006, 2.006, -4.14], [-8.024, 6.018, -2.588], [0.0, 6.018, -2.588], [-4.012, 6.018, -2.588], [-8.024, 10.03, -2.588], [0.0, 2.006, -2.588], [-8.024, 8.024, -1.294], [-4.012, 4.012, -1.294], [-4.012, 8.024, -1.294], [0.0, 0.0, -1.294], [0.0, 4.012, -1.294], [-10.03, 8.024, 0.0], [-2.006, 8.024, 0.0], [-6.018, 8.024, 0.0], [2.006, 4.012, 0.0], [-2.006, 4.012, 0.0], [-6.018, 10.03, 1.552], [-2.006, 6.018, 1.552], [-6.018, 6.018, 1.552], [2.006, 2.006, 1.552], [-2.006, 2.006, 1.552], [-8.024, 6.018, 3.104], [0.0, 6.018, 3.104], [-4.012, 6.018, 3.104], [-8.024, 10.03, 3.104], [0.0, 2.006, 3.104], [-8.024, 8.024, 4.398], [-4.012, 4.012, 4.398], [-4.012, 8.024, 4.398], [0.0, 0.0, 4.398], [0.0, 4.012, 4.398], [-10.029, 8.082, 5.661], [-1.972, 7.934, 5.788], [-6.0, 7.986, 5.663], [2.001, 4.054, 5.674], [-2.05, 4.011, 5.7], [-5.986, 10.033, 7.106], [-9.883, 10.097, 7.203], [-5.908, 6.003, 7.252], [-2.062, 2.014, 7.277], [-1.796, 5.888, 7.439], [0.09, 2.21, 8.656], [-8.033, 6.254, 8.624], [-7.903, 10.156, 8.762], [-3.944, 6.224, 9.008], [-0.281, 4.584, 9.365], [-11.368, 8.153, 9.879], [-2.76, 2.313, 10.001], [-8.465, 8.187, 10.043], [-4.108, 8.443, 10.106], [-5.213, 4.838, 10.492], [-2.55, 4.57, 11.072], [-0.58, 2.378, 11.182], [-1.879, 6.835, 11.695], [1.785, 3.208, 11.635], [-6.64, 7.944, 11.699], [-9.166, 6.355, 11.77], [0.258, 5.333, 12.177], [-8.042, 10.356, 12.318], [-10.256, 8.506, 12.294], [-4.655, 6.797, 12.463], [-6.945, 5.006, 12.476], [-1.584, 3.54, 13.147], [-4.437, 3.861, 13.673], [2.777, 4.678, 13.68], [-7.875, 7.335, 13.846], [-2.462, 5.864, 13.903], [0.774, 2.645, 13.865], [-5.838, 9.272, 13.867], [-8.854, 9.65, 15.087], [-10.909, 7.66, 15.076], [-5.493, 6.217, 15.121], [-0.218, 4.898, 15.178], [-3.522, 8.254, 15.163], [-2.277, 2.834, 15.344], [-6.54, 8.592, 16.452], [2.129, 3.914, 16.466], [-1.209, 7.236, 16.489], [-8.558, 6.605, 16.447], [0.143, 1.884, 16.546], [-3.222, 5.222, 16.564], [-7.545, 10.987, 17.79], [-2.903, 2.215, 17.956], [-6.192, 5.57, 17.829], [-9.532, 8.974, 17.824], [-0.878, 4.218, 17.917], [-4.172, 7.575, 17.837], [-0.492, 1.248, 19.282], [-3.881, 4.56, 19.3], [-7.161, 7.976, 19.177], [1.513, 3.255, 19.252], [-1.867, 6.568, 19.293], [-5.144, 9.98, 19.136], [-1.514, 3.609, 20.682], [-4.827, 6.931, 20.561], [-8.16, 10.34, 20.522], [0.501, 5.6, 20.67], [-6.852, 4.923, 20.64], [-10.157, 8.322, 20.569]]}}, {"contact_face": "(110)", "contact_strains_percent": [5.1, -0.9], "area_angstrom2": 48.3, "formula": "Al12In12P30Ta34", "electron_barrier_eV": 0.93, "hole_barrier_eV": 1.3, "interface_energy_J_per_m2": 0.13, "k_mesh": [6, 4, 1], "largest_force_eV_per_angstrom": 0.09, "relaxation_settled": true, "thickest_mixed_layer_angstrom": 0.6, "contact_atoms": 34, "contact_atoms_over_3.6_angstrom_from_the_semiconductors": 16, "structure_from_the_learned_potential": {"lattice_angstrom": [[4.012, 4.012, 0.0], [-8.024, 4.012, 0.0], [-4.095, 1.776, 37.919]], "species": ["Ta", "Ta", "Ta", "Ta", "Ta", "Ta", "P", "Ta", "Ta", "Ta", "Ta", "Ta", "P", "P", "P", "In", "In", "In", "P", "P", "P", "Al", "Al", "Al", "P", "P", "P", "In", "In", "In", "P", "P", "P", "Al", "Al", "Al", "P", "P", "P", "In", "In", "In", "P", "P", "P", "Al", "Al", "Al", "P", "P", "P", "In", "In", "In", "P", "P", "P", "Al", "Al", "Al", "P", "P", "P", "P", "Ta", "Ta", "Ta", "Ta", "Ta", "P", "Ta", "Ta", "Ta", "Ta", "Ta", "Ta", "Ta", "Ta", "Ta", "Ta", "Ta", "Ta", "Ta", "Ta", "Ta", "Ta", "Ta", "Ta"], "cartesian_positions_angstrom": [[-3.436, 6.666, -15.417], [-0.736, 5.436, -15.426], [-0.089, 1.983, -15.378], [-2.729, 3.379, -15.382], [1.915, 4.022, -15.378], [-5.442, 4.677, -15.363], [-0.323, 3.804, -13.585], [-2.992, 5.06, -13.15], [-7.855, 4.125, -13.135], [-2.36, 1.713, -13.097], [2.065, 2.312, -13.08], [-5.034, 3.042, -13.007], [-3.069, 3.382, -11.409], [-6.192, 4.513, -11.384], [2.445, 4.111, -11.341], [-1.982, 5.941, -10.359], [2.091, 2.218, -9.597], [-2.057, 1.94, -9.594], [-3.782, 6.031, -8.365], [-0.204, 5.943, -8.322], [0.013, 2.071, -8.195], [-4.018, 3.998, -7.074], [-3.95, 8.001, -6.995], [-0.045, 4.059, -6.903], [-5.977, 4.025, -5.705], [2.034, 4.013, -5.716], [-2.065, 3.997, -5.683], [-2.006, 6.018, -4.14], [-6.018, 6.018, -4.14], [-2.006, 2.006, -4.14], [0.0, 6.018, -2.588], [-4.012, 6.018, -2.588], [0.0, 2.006, -2.588], [-4.012, 4.012, -1.294], [0.0, 0.0, -1.294], [0.0, 4.012, -1.294], [-6.018, 4.012, 0.0], [2.006, 4.012, 0.0], [-2.006, 4.012, 0.0], [-2.006, 6.018, 1.552], [-6.018, 6.018, 1.552], [-2.006, 2.006, 1.552], [0.0, 6.018, 3.104], [-4.012, 6.018, 3.104], [0.0, 2.006, 3.104], [-4.012, 4.012, 4.398], [0.0, 0.0, 4.398], [0.0, 4.012, 4.398], [-6.011, 3.987, 5.726], [2.006, 3.999, 5.656], [-2.013, 4.029, 5.723], [-2.046, 1.969, 7.197], [-5.992, 6.04, 7.218], [-2.006, 6.016, 7.321], [-0.016, 1.999, 8.692], [0.047, 5.962, 8.862], [-4.054, 6.046, 8.873], [-7.839, 4.1, 10.083], [-0.168, 3.913, 10.101], [-3.993, 3.997, 10.11], [-5.905, 3.671, 11.442], [-2.09, 4.195, 11.524], [1.457, 3.056, 11.618], [-1.237, 0.819, 11.825], [0.977, 1.1, 13.224], [-4.128, 3.975, 13.283], [-2.072, 5.948, 13.305], [0.493, 4.562, 13.325], [-1.604, 2.621, 13.405], [-4.286, 6.965, 13.881], [-1.174, 0.755, 15.56], [0.783, 2.806, 15.571], [-3.822, 2.192, 15.598], [-6.458, 3.516, 15.677], [-1.826, 4.207, 15.666], [-4.476, 5.446, 15.727], [-1.506, 2.465, 17.91], [-6.865, 5.157, 17.931], [-4.177, 3.788, 17.963], [0.506, 4.466, 17.892], [-4.853, 7.168, 17.914], [-2.172, 5.81, 17.959], [-1.164, 0.819, 20.212], [-6.513, 3.48, 20.26], [-3.862, 2.102, 20.23], [0.845, 2.814, 20.227], [-4.51, 5.486, 20.25], [-1.865, 4.11, 20.249]]}, "structure_relaxed_in_r2scan": {"lattice_angstrom": [[4.012, 4.012, 0.0], [-8.024, 4.012, 0.0], [-4.017, 1.872, 37.959]], "species": ["Ta", "Ta", "Ta", "Ta", "Ta", "Ta", "P", "Ta", "Ta", "Ta", "Ta", "Ta", "P", "P", "P", "In", "In", "In", "P", "P", "P", "Al", "Al", "Al", "P", "P", "P", "In", "In", "In", "P", "P", "P", "Al", "Al", "Al", "P", "P", "P", "In", "In", "In", "P", "P", "P", "Al", "Al", "Al", "P", "P", "P", "In", "In", "In", "P", "P", "P", "Al", "Al", "Al", "P", "P", "P", "P", "Ta", "Ta", "Ta", "Ta", "Ta", "P", "Ta", "Ta", "Ta", "Ta", "Ta", "Ta", "Ta", "Ta", "Ta", "Ta", "Ta", "Ta", "Ta", "Ta", "Ta", "Ta", "Ta", "Ta"], "cartesian_positions_angstrom": [[-3.414, 6.608, -15.447], [-0.744, 5.343, -15.376], [-0.089, 1.873, -15.554], [-2.725, 3.288, -15.391], [1.904, 3.917, -15.431], [-5.421, 4.616, -15.409], [-0.253, 3.465, -13.648], [-2.96, 5.045, -13.188], [-7.87, 4.226, -13.176], [-2.518, 1.548, -13.174], [2.141, 2.304, -13.107], [-5.119, 3.135, -13.012], [-3.074, 3.308, -11.475], [-6.268, 4.553, -11.339], [2.464, 4.117, -11.334], [-1.947, 5.933, -10.368], [2.087, 2.239, -9.579], [-2.057, 1.958, -9.604], [-3.779, 6.037, -8.371], [-0.189, 5.96, -8.31], [0.004, 2.086, -8.185], [-4.015, 4.013, -7.073], [-3.949, 8.004, -6.998], [-0.047, 4.07, -6.902], [-5.978, 4.028, -5.697], [2.032, 4.015, -5.708], [-2.064, 4.004, -5.67], [-2.006, 6.018, -4.14], [-6.018, 6.018, -4.14], [-2.006, 2.006, -4.14], [0.0, 6.018, -2.588], [-4.012, 6.018, -2.588], [0.0, 2.006, -2.588], [-4.012, 4.012, -1.294], [0.0, 0.0, -1.294], [0.0, 4.012, -1.294], [-6.018, 4.012, 0.0], [2.006, 4.012, 0.0], [-2.006, 4.012, 0.0], [-2.006, 6.018, 1.552], [-6.018, 6.018, 1.552], [-2.006, 2.006, 1.552], [0.0, 6.018, 3.104], [-4.012, 6.018, 3.104], [0.0, 2.006, 3.104], [-4.012, 4.012, 4.398], [0.0, 0.0, 4.398], [0.0, 4.012, 4.398], [-6.018, 3.99, 5.714], [1.999, 4.0, 5.647], [-2.019, 4.012, 5.719], [-2.074, 1.952, 7.21], [-6.038, 6.042, 7.208], [-2.046, 6.008, 7.306], [-0.046, 1.965, 8.701], [-0.007, 5.936, 8.85], [-4.1, 6.043, 8.848], [-7.893, 4.061, 10.114], [-0.313, 3.886, 10.082], [-4.095, 3.98, 10.064], [-5.93, 3.708, 11.47], [-2.244, 4.288, 11.461], [1.086, 3.082, 11.781], [-1.284, 0.889, 11.777], [0.996, 1.05, 13.298], [-4.074, 3.945, 13.311], [-2.026, 5.962, 13.309], [0.626, 4.764, 13.476], [-1.396, 2.768, 13.308], [-4.321, 6.987, 13.933], [-1.04, 0.848, 15.631], [0.954, 2.857, 15.596], [-3.705, 2.257, 15.691], [-6.376, 3.504, 15.703], [-1.668, 4.235, 15.671], [-4.374, 5.453, 15.797], [-1.378, 2.48, 17.948], [-6.753, 5.179, 17.949], [-4.056, 3.806, 17.982], [0.636, 4.474, 17.906], [-4.726, 7.181, 17.955], [-2.07, 5.837, 17.971], [-1.057, 0.81, 20.244], [-6.442, 3.501, 20.269], [-3.742, 2.102, 20.204], [0.943, 2.805, 20.269], [-4.41, 5.493, 20.24], [-1.74, 4.109, 20.24]]}}, {"contact_face": "(211)", "contact_strains_percent": [4.5, -4.0], "area_angstrom2": 80.5, "formula": "Al19In20P48Ta56", "electron_barrier_eV": 1.03, "hole_barrier_eV": 1.2, "interface_energy_J_per_m2": 0.25, "rough_electron_barriers_at_the_semiconductors_upper_and_lower_faces_from_the_field_in_its_middle_eV": [0.94, 1.12], "k_mesh": [4, 4, 1], "largest_force_eV_per_angstrom": 0.114, "relaxation_settled": true, "thickest_mixed_layer_angstrom": 2.0, "contact_atoms": 56, "contact_atoms_over_3.6_angstrom_from_the_semiconductors": 28, "structure_from_the_learned_potential": {"lattice_angstrom": [[4.012, 8.024, 0.0], [-8.024, 4.012, 0.0], [-4.077, 0.175, 36.482]], "species": ["Ta", "Ta", "Ta", "Ta", "Ta", "Ta", "Ta", "Ta", "Ta", "Ta", "Ta", "Ta", "P", "P", "Ta", "Ta", "Ta", "Ta", "P", "P", "P", "P", "Ta", "P", "In", "In", "In", "In", "In", "P", "P", "P", "P", "P", "Al", "Al", "Al", "Al", "Al", "P", "P", "P", "P", "P", "In", "In", "In", "In", "In", "P", "P", "P", "P", "P", "Al", "Al", "Al", "Al", "Al", "P", "P", "P", "P", "P", "In", "In", "In", "In", "In", "P", "P", "P", "P", "P", "Al", "Al", "Al", "Al", "Al", "P", "P", "P", "P", "P", "In", "In", "In", "In", "In", "P", "P", "P", "P", "P", "Al", "Al", "Al", "P", "Al", "P", "P", "Ta", "Ta", "Ta", "P", "P", "P", "Ta", "Ta", "Ta", "Ta", "Ta", "Ta", "Ta", "Ta", "Ta", "Ta", "Ta", "Ta", "Ta", "Ta", "Ta", "Ta", "Ta", "Ta", "Ta", "Ta", "Ta", "Ta", "Ta", "Ta", "Ta", "Ta", "Ta", "Ta", "Ta", "Ta", "Ta", "Ta", "Ta", "Ta", "Ta", "Ta"], "cartesian_positions_angstrom": [[-4.06, 11.726, -15.676], [-5.466, 9.041, -15.491], [-2.788, 4.408, -15.342], [-6.723, 6.345, -15.376], [-1.404, 7.063, -15.196], [-0.048, 9.66, -15.222], [-1.163, 2.477, -14.188], [-3.98, 7.212, -13.987], [0.198, 5.119, -13.934], [-5.239, 4.383, -13.933], [-2.837, 9.879, -13.925], [1.765, 7.695, -13.84], [0.275, 0.586, -13.381], [-5.331, 9.277, -12.938], [-2.308, 5.362, -12.731], [-3.43, 2.501, -12.608], [-0.991, 8.004, -12.526], [1.4, 2.854, -12.415], [-4.504, 5.745, -11.961], [-0.916, 3.57, -11.986], [-1.76, 10.543, -11.823], [1.254, 8.085, -11.43], [-4.283, 11.134, -11.387], [0.524, 1.211, -10.504], [-1.886, 6.362, -10.034], [1.804, 5.524, -9.947], [-2.348, 2.233, -9.894], [-1.952, 9.241, -9.625], [-5.632, 6.728, -9.644], [-4.072, 10.085, -8.466], [-0.186, 1.961, -8.445], [-0.035, 6.007, -8.288], [-3.77, 6.049, -8.197], [-0.094, 10.033, -8.107], [-4.036, 12.021, -7.072], [-0.006, 4.014, -7.053], [-3.985, 8.094, -6.998], [0.054, 7.989, -6.94], [-4.044, 4.044, -6.93], [-6.074, 4.035, -5.709], [2.004, 4.007, -5.731], [2.052, 8.009, -5.682], [-1.992, 3.989, -5.703], [-1.985, 8.04, -5.682], [-2.006, 10.03, -4.14], [-6.018, 6.018, -4.14], [2.006, 6.018, -4.14], [-2.006, 2.006, -4.14], [-2.006, 6.018, -4.14], [0.0, 10.03, -2.588], [-4.012, 6.018, -2.588], [-4.012, 10.03, -2.588], [0.0, 2.006, -2.588], [0.0, 6.018, -2.588], [-4.012, 4.012, -1.294], [-4.012, 8.024, -1.294], [0.0, 0.0, -1.294], [0.0, 4.012, -1.294], [0.0, 8.024, -1.294], [-6.018, 4.012, 0.0], [2.006, 4.012, 0.0], [2.006, 8.024, 0.0], [-2.006, 4.012, 0.0], [-2.006, 8.024, 0.0], [-2.006, 10.03, 1.552], [-6.018, 6.018, 1.552], [2.006, 6.018, 1.552], [-2.006, 2.006, 1.552], [-2.006, 6.018, 1.552], [0.0, 10.03, 3.104], [-4.012, 6.018, 3.104], [-4.012, 10.03, 3.104], [0.0, 2.006, 3.104], [0.0, 6.018, 3.104], [-4.012, 4.012, 4.398], [-4.012, 8.024, 4.398], [0.0, 0.0, 4.398], [0.0, 4.012, 4.398], [0.0, 8.024, 4.398], [-6.022, 3.999, 5.657], [2.002, 4.039, 5.706], [1.985, 8.025, 5.7], [-2.001, 3.935, 5.728], [-1.983, 8.058, 5.697], [-1.814, 6.013, 7.182], [-6.07, 5.995, 7.196], [-2.008, 10.076, 7.261], [2.038, 6.049, 7.291], [-2.19, 1.928, 7.368], [-3.918, 6.064, 8.544], [-0.085, 1.627, 8.774], [-3.972, 10.038, 8.872], [0.094, 6.197, 8.916], [-0.209, 10.082, 9.053], [0.049, 3.91, 9.135], [-3.743, 4.201, 9.881], [-3.899, 7.925, 9.949], [-6.098, 7.432, 10.548], [-3.774, 11.567, 10.707], [-1.666, 4.129, 10.935], [1.615, 9.035, 11.34], [-0.143, 2.233, 11.45], [-1.257, 10.118, 11.528], [0.568, 5.17, 11.619], [-2.511, 7.908, 11.888], [2.102, 6.997, 12.029], [-4.415, 4.519, 12.242], [-5.336, 7.184, 12.863], [-0.095, 7.992, 12.946], [-3.978, 9.872, 12.967], [-1.716, 5.531, 12.99], [-2.695, 2.803, 13.006], [-6.722, 4.524, 13.031], [0.128, 3.35, 14.164], [-1.248, 0.631, 14.11], [1.414, 5.947, 14.261], [-5.184, 2.689, 14.339], [-2.555, 8.082, 14.449], [-3.935, 5.363, 14.579], [-5.031, 8.124, 15.649], [-1.02, 6.153, 15.677], [-6.4, 5.492, 15.706], [-2.304, 3.471, 15.697], [-3.678, 10.824, 15.614], [0.376, 8.817, 15.633], [-3.475, 6.3, 17.155], [0.553, 4.216, 16.982], [-4.803, 3.598, 17.057], [-0.792, 1.523, 16.978], [-2.118, 8.963, 17.076], [1.907, 6.878, 16.977], [-1.914, 4.292, 18.36], [-5.948, 6.364, 18.469], [-3.226, 1.631, 18.365], [-7.27, 3.678, 18.397], [-0.574, 6.948, 18.296], [-4.602, 9.025, 18.463], [-0.384, 2.42, 19.764], [-4.36, 4.443, 19.799], [2.363, 7.73, 19.754], [-1.711, 9.804, 19.691], [0.967, 5.081, 19.78], [-3.033, 7.142, 19.816]]}, "structure_relaxed_in_r2scan": {"lattice_angstrom": [[4.012, 8.024, 0.0], [-8.024, 4.012, 0.0], [-4.069, 0.193, 36.508]], "species": ["Ta", "Ta", "Ta", "Ta", "Ta", "Ta", "Ta", "Ta", "Ta", "Ta", "Ta", "Ta", "P", "P", "Ta", "Ta", "Ta", "Ta", "P", "P", "P", "P", "Ta", "P", "In", "In", "In", "In", "In", "P", "P", "P", "P", "P", "Al", "Al", "Al", "Al", "Al", "P", "P", "P", "P", "P", "In", "In", "In", "In", "In", "P", "P", "P", "P", "P", "Al", "Al", "Al", "Al", "Al", "P", "P", "P", "P", "P", "In", "In", "In", "In", "In", "P", "P", "P", "P", "P", "Al", "Al", "Al", "Al", "Al", "P", "P", "P", "P", "P", "In", "In", "In", "In", "In", "P", "P", "P", "P", "P", "Al", "Al", "Al", "P", "Al", "P", "P", "Ta", "Ta", "Ta", "P", "P", "P", "Ta", "Ta", "Ta", "Ta", "Ta", "Ta", "Ta", "Ta", "Ta", "Ta", "Ta", "Ta", "Ta", "Ta", "Ta", "Ta", "Ta", "Ta", "Ta", "Ta", "Ta", "Ta", "Ta", "Ta", "Ta", "Ta", "Ta", "Ta", "Ta", "Ta", "Ta", "Ta", "Ta", "Ta", "Ta", "Ta"], "cartesian_positions_angstrom": [[-4.041, 11.758, -15.778], [-5.46, 9.06, -15.548], [-2.767, 4.428, -15.398], [-6.71, 6.336, -15.454], [-1.391, 7.076, -15.274], [-0.011, 9.688, -15.248], [-1.153, 2.516, -14.243], [-3.986, 7.227, -14.058], [0.244, 5.125, -13.981], [-5.232, 4.378, -13.946], [-2.86, 9.872, -14.004], [1.78, 7.693, -13.899], [0.29, 0.63, -13.493], [-5.348, 9.225, -12.95], [-2.259, 5.409, -12.821], [-3.413, 2.487, -12.625], [-0.957, 8.016, -12.572], [1.375, 2.759, -12.434], [-4.447, 5.744, -11.977], [-0.942, 3.57, -11.974], [-1.751, 10.489, -11.875], [1.295, 8.104, -11.477], [-4.187, 11.255, -11.523], [0.729, 1.099, -10.25], [-1.86, 6.432, -10.096], [1.928, 5.698, -9.897], [-2.401, 2.232, -9.875], [-2.033, 9.3, -9.623], [-5.525, 6.878, -9.754], [-4.072, 10.008, -8.276], [-0.294, 1.937, -8.426], [-0.027, 6.014, -8.325], [-3.768, 6.066, -8.223], [-0.154, 10.03, -8.108], [-4.052, 12.022, -7.027], [-0.018, 4.012, -7.076], [-3.989, 8.028, -6.918], [0.041, 7.981, -6.948], [-4.059, 4.056, -6.956], [-6.069, 4.042, -5.698], [1.971, 3.997, -5.713], [2.028, 8.011, -5.666], [-2.003, 3.996, -5.715], [-1.976, 8.026, -5.656], [-2.006, 10.03, -4.14], [-6.018, 6.018, -4.14], [2.006, 6.018, -4.14], [-2.006, 2.006, -4.14], [-2.006, 6.018, -4.14], [0.0, 10.03, -2.588], [-4.012, 6.018, -2.588], [-4.012, 10.03, -2.588], [0.0, 2.006, -2.588], [0.0, 6.018, -2.588], [-4.012, 4.012, -1.294], [-4.012, 8.024, -1.294], [0.0, 0.0, -1.294], [0.0, 4.012, -1.294], [0.0, 8.024, -1.294], [-6.018, 4.012, 0.0], [2.006, 4.012, 0.0], [2.006, 8.024, 0.0], [-2.006, 4.012, 0.0], [-2.006, 8.024, 0.0], [-2.006, 10.03, 1.552], [-6.018, 6.018, 1.552], [2.006, 6.018, 1.552], [-2.006, 2.006, 1.552], [-2.006, 6.018, 1.552], [0.0, 10.03, 3.104], [-4.012, 6.018, 3.104], [-4.012, 10.03, 3.104], [0.0, 2.006, 3.104], [0.0, 6.018, 3.104], [-4.012, 4.012, 4.398], [-4.012, 8.024, 4.398], [0.0, 0.0, 4.398], [0.0, 4.012, 4.398], [0.0, 8.024, 4.398], [-6.025, 3.998, 5.656], [2.0, 4.044, 5.7], [1.983, 8.04, 5.7], [-2.002, 3.948, 5.73], [-1.983, 8.061, 5.704], [-1.805, 6.017, 7.196], [-6.055, 5.996, 7.182], [-2.026, 10.082, 7.273], [2.036, 6.059, 7.278], [-2.203, 1.944, 7.373], [-3.918, 6.083, 8.538], [-0.08, 1.673, 8.752], [-3.995, 10.038, 8.875], [0.119, 6.204, 8.929], [-0.222, 10.109, 9.047], [0.087, 3.93, 9.14], [-3.778, 4.221, 9.886], [-3.918, 7.944, 9.957], [-6.073, 7.31, 10.57], [-3.828, 11.618, 10.662], [-1.671, 4.212, 10.917], [1.545, 9.035, 11.32], [-0.18, 2.285, 11.454], [-1.278, 10.062, 11.552], [0.651, 5.144, 11.6], [-2.518, 7.846, 11.882], [2.118, 7.007, 12.065], [-4.455, 4.412, 12.283], [-5.294, 7.178, 12.901], [-0.093, 7.943, 12.967], [-3.987, 9.841, 12.954], [-1.645, 5.501, 13.016], [-2.683, 2.776, 13.03], [-6.777, 4.509, 13.0], [0.135, 3.341, 14.198], [-1.225, 0.638, 14.16], [1.438, 5.946, 14.283], [-5.193, 2.68, 14.347], [-2.542, 8.077, 14.443], [-3.922, 5.333, 14.589], [-4.998, 8.124, 15.665], [-0.996, 6.143, 15.682], [-6.402, 5.495, 15.709], [-2.286, 3.447, 15.697], [-3.672, 10.815, 15.648], [0.372, 8.814, 15.646], [-3.467, 6.294, 17.156], [0.597, 4.202, 16.975], [-4.803, 3.585, 17.06], [-0.763, 1.522, 16.976], [-2.12, 8.945, 17.073], [1.929, 6.881, 16.958], [-1.89, 4.318, 18.304], [-5.922, 6.386, 18.481], [-3.199, 1.646, 18.326], [-7.251, 3.694, 18.416], [-0.536, 6.958, 18.244], [-4.587, 9.049, 18.467], [-0.362, 2.465, 19.72], [-4.334, 4.486, 19.757], [2.394, 7.747, 19.735], [-1.697, 9.842, 19.666], [1.002, 5.098, 19.761], [-3.013, 7.162, 19.776]]}}], "notes_on_the_results": {"notes": ["in cells 1, 2, 3 and 4 the two interfaces together are rich in the semiconductor's anions, as the search could choose among a face's endings and add atoms; a real contact with fewer to draw on could have another barrier", "in 2 of its 4 cells the two crystals have mixed, so the interface isn't abrupt: the barrier there is that of the mixed layer found, and not of the contact's own crystal and face, and the interface energy includes the heat of that reaction, as far as this thin cell and short search let it go", "the search could add or remove atoms at the chemical potentials given, as if from a reservoir, and the interface energy includes what that gained; had the two crystals been their only source, with pure elements left over or the alloy's proportions shifted, the same cells would give 0.43 J/m², or less if those elements reacted in turn", "along (001) this ordered alloy is a stack of pure planes, and the search tried only three of each face's four endings, so which parent compound's layer meets the contact, and a surplus of up to a plane, may come from that limit or from only a slight preference"]}, "run_times": ["structure search with the learned potential PET-MAD, 7 runs (88 to 169 atoms): 413 to 746 s each on 16 vCPUs (AMD EPYC, Intel Xeon).", "r²SCAN relaxation in our DFT code, 4 runs (88 to 151 atoms): 205 to 332 s each on 16 vCPUs (AMD EPYC, Intel Xeon).", "r²SCAN single point in our DFT code (151 atoms): 3,414 s on 16 vCPUs (Intel Xeon).", "r²SCAN single point in our DFT code, 3 runs (88 to 147 atoms): 149 to 656 s each on 16 vCPUs (AMD EPYC, Intel Xeon)."]}